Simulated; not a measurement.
{"material": "amorphous SiO₂/largely crystalline HfO₂ with an oxide layer of 75% Gd and 25% B", "family": "dipole layers between amorphous silica and largely crystalline hafnia", "design": {"dopant": "B", "codopant": "Gd", "share": 75}, "added_cations_1e14_per_cm2": {"B": 1.81, "Gd": 5.44}, "method": "Learned potentials made this structure. NEP89 quenched the two films, and PET-MAD relaxed them, and then, with every mass set to 25 u, melted the middle of the stack at 5000 K, held it at 3200 K for 4.5 ps, cooled it to 1400 K in 9 ps and then to 100 K, and relaxed it. r²SCAN in VASP at 420 eV (PAW, Γ point, dipole correction) then relaxed it for up to 12 steps, towards 0.12 eV/Å. Atoms tagged 0 stayed where the potentials put them, and those tagged 2 moved as one body. A threshold shift is the vacuum step of a blank, which is the same stack with a layer of HfO₂, less this stack's. The learned potential is poor for open 4f shells, so it melted Y in place of Gd, and only the DFT relaxation tells the two apart. There Gd is trivalent, with its 4f electrons held in the core, so their levels are left out of the gap. Our DFT code has no PAW file of Eu, Gd or Yb with 4f in the core, so VASP calculated these cells. The undoped ones are our DFT code's.", "check_against_measurements": "This method missed its check: for six elements, differences between mean shifts were 0.32 V off, where 0.25 was allowed and predicting no change gives 0.44. That supports a large change's direction, and not its size. The other quantities are unchecked. No measured shift was compared for B. Measured with Gd alone, in other stacks: about −0.35 V from a cap of unknown dose, though +0.11 V without the gate's silicon overlayer (Caraveo-Frescas et al., Applied Physics Letters, 2012).", "limits": "There is no silicon channel, gate metal or fixed charge, and the layer was put at the interface by hand. The potentials have no explicit long-range electrostatics. PET-MAD's energies favour large dipoles more than r²SCAN's do, so it probably exaggerates differences between layers. The slab's free faces can set its gap. The melt's height is fixed by an assumed volume for each oxide, which the added thickness mostly repeats.", "note": "This is one small glass. Its step scatters from glass to glass by 0.6 to 1.2 V, depending on the layer, so only the mean of many is a prediction. A state's shares are of its weight inside VASP's PAW spheres, and another division would give other shares.", "zero_of_the_shifts": "The blank only adds HfO₂ to HfO₂, which should shift nothing, yet its vacuum step lies 0.26 ± 0.05 V from that of the stack with no layer, for an unknown cause. So the zero of these shifts is unsure by about that much, and those from the blank were mostly more negative than the measured ones.", "threshold_shift_of_all_cells_V": {"mean": -0.361, "standard_error": 0.087, "cells": 128, "mean_from_the_stack_with_no_layer": -0.096}, "r2SCAN": {"vacuum_step_hafnia_less_silica_eV": -0.153, "slab_gap_eV": 4.039, "highest_filled_state_shares": {"O": 0.92, "Si": 0.0, "Hf": 0.07, "B": 0.0, "Gd": 0.01}, "lowest_empty_state_shares": {"O": 0.25, "Si": 0.03, "Hf": 0.64, "B": 0.0, "Gd": 0.07}, "threshold_shift_V": -1.771, "largest_force_left_eV_per_angstrom": 0.604, "dopants": {"B": {"effective_coordination_number": 2.98, "oxygen_bond_angstrom": 1.383, "share_of_its_oxygens_on_Si": 0.17, "share_of_its_oxygens_on_Hf": 0.67}, "Gd": {"effective_coordination_number": 5.23, "oxygen_bond_angstrom": 2.292, "share_of_its_oxygens_on_Si": 0.23, "share_of_its_oxygens_on_Hf": 0.77}}, "Si_O_Si_bridges": 45, "oxygens_on_one_Si": 6, "O_O_bonds": 0}, "structure_from_the_learned_potentials": {"cell_angstrom": [10.5, 10.5, 29.0], "elements": "O O O O O Si O Si O O O O Si O Si O Si O Si O O O O Si O Si Si Si O Si O O O Si O Si Si O Si Si O O Si O O Si O Si O O O O O O O Si Si O O O O Si O O O O O O Si O O Si O O O O Hf O Hf Hf Hf Hf O O O O O O O Hf O O O O O O Hf O Hf Hf O O O O O O Hf O O O O Hf O Hf O O O Hf O Hf O O O O Hf O O O O O Hf Hf Hf O O Hf Hf O O Hf O Hf Hf Hf B O O O B Gd O Gd O Gd O O O O O Gd Gd O Gd O", "tags": "11101000101010011001111111101001000111111101001000110011101000000100001011211122222121222121112122121111212211212121222222112212221211111211211211111111111111111111", "positions_angstrom": [[4.128, 1.735, 10.339], [2.382, 7.723, 9.807], [5.574, 5.955, 11.412], [7.817, 4.798, 7.936], [10.346, 4.087, 12.129], [1.522, 1.25, 6.186], [5.402, 3.393, 7.68], [4.64, 0.647, 6.317], [6.031, 10.234, 12.95], [2.52, 8.545, 5.366], [4.092, 4.6, 9.714], [1.077, 5.396, 6.666], [4.504, 0.418, 9.424], [9.558, 6.74, 7.898], [8.636, 4.002, 6.78], [9.561, 0.895, 9.285], [2.831, 7.621, 11.36], [3.071, 0.876, 6.072], [10.462, 2.067, 8.539], [4.137, 8.376, 11.804], [1.675, 8.253, 12.357], [7.506, 6.684, 9.671], [3.969, 1.431, 13.094], [9.546, 5.375, 11.55], [10.115, 1.484, 11.772], [0.056, 8.31, 12.274], [6.576, 9.76, 11.501], [1.106, 8.886, 6.083], [8.016, 5.644, 12.049], [4.436, 5.568, 5.684], [0.708, 10.421, 5.623], [0.609, 2.899, 9.785], [4.964, 9.688, 5.683], [10.241, 6.297, 6.478], [1.336, 2.779, 5.58], [9.118, 8.63, 15.224], [4.226, 5.114, 11.226], [7.87, 0.206, 11.219], [3.62, 2.268, 11.77], [9.41, 0.358, 10.828], [2.947, 6.008, 11.607], [9.547, 5.101, 9.958], [2.011, 4.146, 6.212], [10.091, 9.41, 11.195], [1.316, 8.785, 7.71], [4.153, 4.334, 8.164], [2.013, 2.579, 11.967], [5.995, 3.208, 6.155], [0.04, 7.7, 5.7], [4.352, 5.691, 7.305], [10.266, 6.771, 11.861], [10.036, 7.91, 16.349], [7.597, 3.036, 6.049], [9.241, 5.176, 5.811], [3.071, 10.167, 9.321], [0.509, 2.781, 11.392], [7.002, 6.65, 11.217], [9.753, 3.099, 7.521], [7.027, 8.198, 11.667], [5.626, 4.54, 5.29], [3.855, 8.33, 7.604], [4.02, 8.399, 5.975], [4.667, 7.1, 5.239], [5.421, 1.825, 5.551], [1.115, 1.322, 7.731], [5.623, 10.078, 10.223], [2.792, 3.655, 7.566], [5.012, 0.698, 7.901], [2.661, 8.774, 8.627], [3.067, 4.83, 5.17], [4.254, 3.751, 12.111], [8.626, 5.834, 8.866], [2.228, 1.951, 16.015], [6.169, 1.2, 20.127], [2.368, 2.142, 23.828], [8.246, 0.648, 17.657], [0.596, 9.711, 19.68], [4.87, 6.622, 17.898], [7.617, 8.54, 23.401], [2.366, 5.953, 22.306], [0.617, 8.541, 23.404], [0.618, 3.289, 23.403], [7.618, 7.066, 22.013], [9.104, 3.248, 19.749], [0.616, 9.791, 21.819], [6.78, 3.282, 18.094], [0.618, 1.818, 22.014], [5.868, 7.395, 23.827], [0.618, 4.541, 21.821], [2.818, 2.69, 17.878], [9.365, 9.834, 23.775], [2.389, 6.719, 16.764], [0.816, 7.934, 18.83], [5.745, 9.19, 19.602], [9.366, 2.142, 23.827], [4.574, 0.048, 15.414], [4.118, 8.539, 23.404], [7.616, 1.817, 22.013], [6.684, 7.194, 16.621], [5.866, 5.953, 22.305], [3.981, 3.563, 19.197], [5.075, 7.558, 15.234], [6.148, 4.979, 20.039], [8.083, 5.916, 17.276], [2.367, 7.393, 23.83], [3.662, 4.126, 16.708], [5.866, 0.704, 22.303], [9.367, 7.393, 23.829], [0.131, 5.304, 17.809], [3.947, 1.096, 17.97], [4.115, 4.539, 21.822], [7.58, 9.837, 19.456], [7.616, 9.79, 21.818], [4.228, 10.483, 19.6], [4.115, 9.789, 21.82], [3.166, 9.226, 18.473], [2.364, 9.834, 23.778], [2.366, 0.704, 22.304], [0.617, 7.068, 22.014], [9.367, 0.705, 22.302], [5.867, 2.144, 23.828], [5.866, 4.585, 23.78], [2.099, 5.683, 20.155], [5.939, 5.24, 16.169], [7.617, 3.289, 23.404], [4.117, 1.817, 22.014], [9.464, 5.976, 20.106], [4.117, 7.066, 22.017], [7.615, 4.54, 21.82], [2.364, 4.584, 23.78], [7.161, 3.195, 20.13], [9.367, 5.954, 22.305], [3.986, 6.016, 15.864], [7.647, 8.412, 17.906], [9.43, 0.637, 20.078], [0.434, 4.649, 19.762], [9.398, 7.166, 18.376], [9.366, 4.583, 23.777], [2.294, 0.402, 20.261], [5.734, 1.158, 14.406], [5.867, 9.835, 23.777], [9.863, 1.846, 18.419], [5.286, 4.65, 18.29], [4.117, 3.289, 23.405], [10.192, 4.568, 16.695], [2.812, 5.43, 14.393], [1.07, 2.909, 18.87], [7.706, 7.921, 15.044], [8.192, 0.576, 16.274], [2.889, 7.155, 18.784], [0.651, 0.331, 17.981], [2.546, 10.275, 16.582], [7.432, 1.482, 15.571], [4.136, 8.958, 13.89], [9.582, 3.296, 16.917], [10.014, 8.478, 13.809], [5.404, 3.032, 14.776], [9.201, 8.69, 19.786], [10.31, 5.024, 15.445], [1.088, 6.866, 15.066], [7.482, 3.771, 16.088], [2.311, 8.821, 15.0], [3.195, 3.235, 14.585], [8.936, 10.208, 15.532]]}, "structure_after_r2SCAN": {"cell_angstrom": [10.5, 10.5, 29.0], "elements": "O O O O O Si O Si O O O O Si O Si O Si O Si O O O O Si O Si Si Si O Si O O O Si O Si Si O Si Si O O Si O O Si O Si O O O O O O O Si Si O O O O Si O O O O O O Si O O Si O O O O Hf O Hf Hf Hf Hf O O O O O O O Hf O O O O O O Hf O Hf Hf O O O O O O Hf O O O O Hf O Hf O O O Hf O Hf O O O O Hf O O O O O Hf Hf Hf O O Hf Hf O O Hf O Hf Hf Hf B O O O B Gd O Gd O Gd O O O O O Gd Gd O Gd O", "tags": "11101000101010011001111111101001000111111101001000110011101000000100001011211122222121222121112122121111212211212121222222112212221211111211211211111111111111111111", "positions_angstrom": [[4.193, 1.725, 10.334], [2.432, 7.75, 9.839], [5.65, 5.859, 11.407], [7.817, 4.798, 7.936], [10.482, 4.178, 12.099], [1.522, 1.25, 6.186], [5.402, 3.393, 7.68], [4.64, 0.647, 6.317], [6.115, 10.32, 12.907], [2.52, 8.545, 5.366], [4.102, 4.594, 9.712], [1.077, 5.396, 6.666], [4.535, 0.404, 9.426], [9.558, 6.74, 7.898], [8.636, 4.002, 6.78], [9.579, 0.895, 9.276], [2.955, 7.656, 11.376], [3.071, 0.876, 6.072], [10.462, 2.067, 8.539], [4.262, 8.414, 11.813], [1.832, 8.313, 12.411], [7.51, 6.667, 9.684], [4.036, 1.408, 13.099], [9.656, 5.475, 11.563], [10.041, 1.586, 11.752], [0.208, 8.417, 12.309], [6.603, 9.73, 11.487], [1.106, 8.886, 6.083], [8.117, 5.688, 12.067], [4.436, 5.568, 5.684], [0.708, 10.421, 5.623], [0.598, 2.933, 9.759], [4.964, 9.688, 5.683], [10.241, 6.297, 6.478], [1.336, 2.779, 5.58], [9.416, 9.073, 15.248], [4.26, 5.1, 11.23], [7.937, 0.097, 11.166], [3.636, 2.212, 11.769], [9.461, 0.377, 10.824], [3.015, 6.04, 11.593], [9.608, 5.197, 9.968], [2.011, 4.146, 6.212], [10.275, 9.507, 11.2], [1.316, 8.785, 7.71], [4.153, 4.334, 8.164], [2.028, 2.473, 11.879], [5.995, 3.208, 6.155], [0.04, 7.7, 5.7], [4.352, 5.691, 7.305], [10.345, 6.888, 11.923], [10.131, 8.126, 16.358], [7.597, 3.036, 6.049], [9.241, 5.176, 5.811], [3.091, 10.169, 9.313], [0.536, 2.816, 11.371], [7.044, 6.628, 11.243], [9.753, 3.099, 7.521], [7.026, 8.172, 11.684], [5.626, 4.54, 5.29], [3.855, 8.33, 7.604], [4.02, 8.399, 5.975], [4.667, 7.1, 5.239], [5.421, 1.825, 5.551], [1.115, 1.322, 7.731], [5.671, 10.053, 10.187], [2.792, 3.655, 7.566], [5.012, 0.698, 7.901], [2.661, 8.774, 8.627], [3.067, 4.83, 5.17], [4.228, 3.727, 12.094], [8.626, 5.834, 8.866], [2.471, 2.534, 16.126], [6.439, 1.629, 20.135], [2.614, 2.529, 23.848], [8.618, 1.08, 17.73], [0.812, 10.055, 19.739], [5.256, 7.178, 17.662], [7.863, 8.927, 23.421], [2.612, 6.34, 22.326], [0.863, 8.928, 23.424], [0.863, 3.676, 23.423], [7.864, 7.454, 22.033], [9.405, 3.65, 19.789], [0.862, 10.178, 21.839], [7.04, 3.666, 18.083], [0.864, 2.205, 22.034], [6.114, 7.782, 23.847], [0.864, 4.928, 21.841], [3.216, 3.384, 17.83], [9.611, 10.221, 23.795], [2.733, 6.744, 16.736], [1.088, 8.351, 18.765], [6.048, 9.61, 19.696], [9.612, 2.529, 23.847], [4.733, 0.446, 15.442], [4.364, 8.926, 23.425], [7.862, 2.204, 22.033], [6.922, 7.75, 16.539], [6.112, 6.34, 22.325], [3.982, 4.976, 18.809], [5.2, 8.024, 15.102], [6.414, 5.315, 20.06], [8.012, 6.43, 17.649], [2.613, 7.78, 23.85], [4.466, 4.331, 16.438], [6.112, 1.091, 22.323], [9.613, 7.78, 23.849], [0.225, 5.713, 17.787], [4.156, 1.774, 18.251], [4.361, 4.926, 21.842], [7.85, 10.274, 19.473], [7.862, 10.177, 21.838], [4.482, 10.857, 19.645], [4.361, 10.176, 21.84], [3.624, 9.628, 18.369], [2.61, 10.222, 23.798], [2.612, 1.091, 22.324], [0.863, 7.455, 22.034], [9.613, 1.092, 22.322], [6.113, 2.531, 23.848], [6.112, 4.972, 23.8], [2.24, 6.21, 20.23], [6.437, 5.77, 15.837], [7.863, 3.676, 23.424], [4.363, 2.204, 22.035], [9.714, 6.392, 20.137], [4.362, 7.453, 22.037], [7.861, 4.927, 21.84], [2.61, 4.971, 23.8], [7.459, 3.571, 20.13], [9.613, 6.341, 22.325], [4.387, 6.323, 15.699], [7.894, 8.984, 17.836], [9.7, 1.03, 20.13], [0.682, 5.096, 19.788], [9.554, 7.58, 18.426], [9.612, 4.97, 23.797], [2.546, 0.646, 20.296], [6.103, 1.203, 14.384], [6.113, 10.222, 23.797], [10.22, 2.263, 18.497], [5.849, 5.312, 18.208], [4.363, 3.676, 23.425], [10.238, 4.918, 16.737], [3.129, 5.638, 14.354], [1.412, 3.42, 18.819], [7.883, 8.701, 15.018], [8.619, 0.874, 16.371], [3.206, 7.451, 18.718], [0.928, 0.714, 18.082], [2.72, 10.771, 16.695], [7.696, 1.538, 15.594], [3.994, 9.361, 13.842], [9.751, 3.612, 16.98], [10.229, 8.75, 13.825], [5.947, 3.123, 14.431], [9.426, 9.068, 19.81], [10.138, 5.384, 15.468], [1.271, 7.05, 15.221], [7.662, 3.957, 15.927], [2.316, 9.17, 15.192], [3.674, 3.452, 14.553], [9.574, 10.634, 15.698]]}, "run_times": ["melt and quench of 2 cells with the learned potential PET-MAD, 64 runs (164 atoms): 2,567 to 9,556 s each on 4 vCPUs (AMD EPYC, Intel Xeon).", "r²SCAN relaxation in VASP, 128 runs (164 atoms): 756 to 5,720 s each on 16 vCPUs (AMD EPYC, Intel Xeon).", "HSE06 single point in VASP, 4 runs (164 atoms): 1,456 to 2,248 s each on 16 vCPUs (AMD EPYC, Intel Xeon)."]}